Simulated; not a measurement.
{"formula": "YPd2Sb", "space_group": "Fm-3m", "property": "Seebeck coefficient against doping and temperature", "of": {"carriers": "holes"}, "method": {"name": "Boltzmann equation at a constant relaxation time, on r²SCAN's bands with spin–orbit coupling", "program": "The DFT code and BoltzTraP2 26.3.1", "known_error": "In our tests on six undoped semimetals at 300 K, it had the wrong sign in four, and missed the measured coefficients by 9 to 177 μV/K. In later tests with the DFT code on ScAs and WSi₂, whose bands overlap by over 1 eV, it had the right signs, and missed their small coefficients by up to 7 μV/K. Our only test on a doped crystal whose bands overlap by over 0.1 eV in r²SCAN was Cu₃SbSe₄, which is really a semiconductor, and there it missed measured coefficients by up to 340 μV/K."}, "notes": ["Each mass is that of one parabolic band with as many holes and the same conductivity or Seebeck coefficient. Those are of the holes alone, and count the undoped crystal's own among them.", "While one sign of carrier conducts, the coefficient depends on how the relaxation time changes with energy, and not on its length. The second set of values has scattering in proportion to the density of states, which in doped crystals missed measurements by more, nearly always falling short, and sometimes had the wrong sign. Among undoped semimetals it had the measured sign in CoSi, NbP, NbAs, TaAs and ScAs, but on r²SCAN's bands not in Fe₂VAl.", "Doping only moves the Fermi level in the static crystal's bands, which is crude at 10²¹ per cm³. Phonon drag and polarons are left out, and whether the crystal can be so doped or so heated isn't calculated."], "caution": "Some of these results are doubtful; see the notes after them.", "values": {"net_doping_per_cm3": [1e+18, 1e+19, 1e+20, 1e+21], "seebeck_coefficient_microvolt_per_K": {"300 K": [-6, -6, -6, -11], "600 K": [-12, -12, -12, -14], "900 K": [-15, -15, -15, -13]}, "seebeck_coefficient_with_scattering_by_density_of_states_microvolt_per_K": {"300 K": [-14, -14, -14, -15], "600 K": [-21, -21, -20, -16], "900 K": [-25, -25, -24, -19]}, "conductivity_over_relaxation_time_1e18_per_ohm_m_s": {"300 K": [250, 250, 240, 230], "600 K": [240, 240, 240, 230], "900 K": [240, 240, 240, 230]}, "undoped_seebeck_coefficient_microvolt_per_K": {"300 K": -6, "600 K": -12, "900 K": -15}, "undoped_seebeck_coefficient_with_scattering_by_density_of_states_microvolt_per_K": {"300 K": -14, "600 K": -21, "900 K": -25}, "undoped_conductivity_over_relaxation_time_1e18_per_ohm_m_s": {"300 K": 250, "600 K": 240, "900 K": 240}, "undoped_carriers_of_each_sign_per_cm3": {"300 K": 1.3e+21, "600 K": 1.4e+21, "900 K": 1.5e+21}, "fermi_level_below_the_valence_band_top_eV": {"300 K": [0.58, 0.58, 0.58, 0.64], "600 K": [0.57, 0.57, 0.58, 0.64], "900 K": [0.57, 0.57, 0.58, 0.64]}, "conductivity_mass_in_electron_masses": {"300 K": [0.23, 0.23, 0.23, 0.29], "600 K": [0.25, 0.25, 0.26, 0.31], "900 K": [0.28, 0.28, 0.29, 0.34]}, "seebeck_mass_in_electron_masses": {"300 K": [0.69, 0.69, 0.67, 0.39], "600 K": [0.63, 0.63, 0.62, 0.51], "900 K": [0.65, 0.65, 0.65, 0.61]}, "overlap_of_these_bands_eV": 0.79}, "structure": {"cell": {"a": 6.773}, "sites": [["Y", "4a", 0, 0, 0], ["Pd", "8c", 0.25, 0.25, 0.25], ["Sb", "4b", 0.5, 0.5, 0.5]], "relaxed_in": "r²SCAN", "starting_structure": "a calculated one from the Materials Cloud three-dimensional crystals database, as copied in the data set Massive Atomic Diversity"}, "ground_state": {"method": "r²SCAN", "program": "dft", "energy_above_hull_meV_per_atom": 120, "magnetic_order": "none"}, "notes_on_the_results": {"notes": ["The undoped crystal's own electrons and holes change the coefficient by 10 μV/K or more up to 10²¹ per cm³ at 300 K, up to 10²¹ at 600 K and up to 10²¹ at 900 K, and the second set's often at heavier doping and lower temperature too. Those values, of which some even have their sign reversed, hang on the overlap, and on giving electrons and holes the same relaxation time. HSE06 gives these bands no gap.", "The bands have an overlap of 0.79 eV, against an overlap of 0.81 eV without spin–orbit coupling. A narrow gap or an overlap can change much with the method, and these results with it.", "Within 0.3 eV of their top, the valence bands have maxima at a point near k = (0.24, 0.24, 0) (12 valleys). Here k is in the reciprocal axes of the conventional cell. Valleys with a barrier of under 15 meV between them count as one.", "BoltzTraP2 interpolated the bands from 639 k-points that symmetry leaves distinct, and misses further points in and around the overlap by about 1 meV.", "If the real crystal has a gap, even HSE06 may leave it too narrow or closed, since the structure was relaxed without one, which can move the bonds that set it.", "The undoped values hang on the overlap, and the coefficient above all on the assumption that electrons and holes have the same relaxation time.", "No doping that was calculated gives the coefficient the carriers' own sign, so they have no power factor."]}, "run_times": {"this_property": ["r²SCAN+SOC single point with band energies (4 atoms, 9×9×9 k-mesh, bands at 29 k-points): 15 s on 4 vCPUs (AMD EPYC).", "r²SCAN+SOC single point with band energies, 3 runs (4 atoms, 9×9×9 k-mesh): from 8 s (bands at 143 k-points) to 14 s (bands at 253 k-points) on 16 vCPUs (AMD EPYC), summing to 33 s.", "BoltzTraP2, band interpolation and Boltzmann transport (4 atoms, 7 bands, 639 irreducible k-points): 24 s on 4 vCPUs (Intel Xeon).", "BoltzTraP2, band interpolation and search for valleys (4 atoms, 7 bands, 639 irreducible k-points): 22 s on 4 vCPUs (Intel Xeon).", "Together these used 13 vCPU-minutes."]}}